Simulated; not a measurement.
{"film": "amorphous In–Ga–Zn oxide (In:Ga:Zn = 1:3:6)", "defect": "an oxygen vacancy", "series": "Oxygen vacancies in amorphous In–Ga–Zn oxide (In:Ga:Zn = 1:3:6), from site to site", "method": "Plane-wave PAW DFT in our DFT code, at the one k-point (¼, ¼, ¼) and at the film's own fixed lattice. r²SCAN found the structures, with the middle of a smooth cutoff at 330 eV in the searches and then at 540 eV. HSE06, DD-PBE0 and HISS are single points at those structures, at 510 eV. DD-PBE0 has 1/ε∞ = 0.288 of exact exchange, by the film's calculated ε∞, and HISS is a double range-separated hybrid. An even number of electrons was relaxed without spin, and then tested for a lower magnetic state in r²SCAN, but in the hybrids only at saddles with a narrow gap. \"HSE06, relaxed\" is no single point, but has each structure converged again in HSE06. At each charge DFT relaxed starting structures about the site, and for a full shell that stayed there a learned potential proposed more. The lowest form at the site was taken, which needn't be the lowest in the cell. Where hops were searched, it then settled, step by step, into any lower minimum that it reaches with its electrons kept, either over less than 0.2 eV or, if that minimum is no hop away, by a way no higher than its lowest hop. Values are for the settled form unless they say otherwise. A vacancy lies at that O site of the perfect film which is left over when all O are matched to those by the least movement, so it can move while trapped electrons stay on some of the same metals. An ionised one often settles at another site, and its main level then includes that move. Annealing, which wasn't done, would let an ionised one find lower sites and the glass close up further about it, and so raise its levels. A formation energy has the Fermi level at the conduction edge, counts O from ½O₂ and H from ½H₂ at rest, and has Kumagai and Oba's correction for a charge's images. A level (q/q′) is the Fermi level at which those charges tie. Levels are counted from the same method's conduction edge in the perfect cell, with its atoms at rest, so a negative one is in the gap and a positive one in the band. That edge is at Γ, from a 2×2×2 mesh. Electrons that spread over more than a quarter of the atoms are the band's, and give no value. Atoms' shares and charges, lengths and harmonic wavenumbers are r²SCAN's. A free energy adds the ideal gas and three modes for each atom that comes or goes, and no other change in the film's vibrations or edges. To see whether the glass itself had relaxed, each full shell's form was undone, with any missing O put back in the best of up to 25 holes. A form one hop away wasn't, and may include such a gain. It's the end of one of the lowest few hops, and others may end lower. In, Ga and Zn count as bonded to O within 2.65, 2.35 and 2.5 Å, and to H within 2.45, 2.2 and 2.25. A bond to O is broken or made if it passes that by 0.15 Å on both sides. Coordinates are in Å from the O, the vacant site, the H or the middle of two H.", "film's_making": "The film is modelled by 8 cubic, periodic and stoichiometric cells of 154 atoms, with no surface and no hydrogen of their own. A learned potential cooled each from a melt, at 10 K/ps from 1,900 to 700 K, at no pressure. r²SCAN relaxed the cells to zero pressure, though a cube keeps a shear stress of about 1 GPa, and aged them: it put a vacancy (neutral, and +2) or a proton at each O, or a hydride beside each metal atom, relaxed, undid that and relaxed again, and kept any form that was over 0.04 eV lower with no O–O or metal–metal bond. A wider search can still find lower ones. A sputtered or ALD film isn't made so, and its structure may differ.", "known_errors": "At 34 sites r²SCAN's search was repeated with twice the effort and another seed. Of their 60 forms, 49 kept their energy within 0.05 eV. Seven came out lower, by up to 0.4 eV (about 30% of r²SCAN's gap), and four higher, by up to 0.75. Forms in five compositions were relaxed again in cells eight times as large, in r²SCAN at the lower cutoff and with no new search. Some bare vacancies then gave their electrons to the band, and fell by 0.4 to 1.5 eV (30% of r²SCAN's gap or more), so the small cell can hold forms that a film wouldn't. They were all three neutral ones whose filled level lay within 0.3 eV of the conduction edge, three of 13 from there to 0.7, and seven of nine at +1 within 0.6, but none of 13 deeper forms. With electrons kept at the defect, 39 levels moved by 0.05 eV (root mean square; 4% of that gap), and 81 formation energies by 0.06, but 20 others, in which more than five atoms move over 0.5 Å, by 0.18 (15%). At the same structures, 16 r²SCAN levels differed in VASP by 0.04 eV, and 40 formation energies by 0.07 (root mean squares; 3 and 5% of the gap). From each method's conduction edge, 29 levels lay on average 0.57 eV higher in r²SCAN than in the RPA with G₀W₀'s edge, and 0.40 higher in HSE06 (19 and 14% of G₀W₀'s gap). DD-PBE0's and HISS's differed from the RPA's by 2 and 5% of it (root mean squares), though their gaps are 17% wider. Where the ionised vacancy barely stays at its site, how far it settles depends on the search. ", "lab_check": "We found no measured thermodynamic level or formation energy of this defect in an amorphous film, so those and their trends with composition are unchecked. In crystalline ZnO, each method makes the vacancy deep, with no stable +1 charge, as is observed. Its filled level's depth there was 32% (1.0 eV) less than its absorption peak's energy in HSE06, which misses our bar of 0.8 eV, and 9 to 11% less in DD-PBE0 and HISS. With no bar set, 53 neutral vacancies' filled levels in amorphous InGaZnO₄ were compared with the mean optical depths of states in two sorts of transistor, which were put down to vacancies only by comparison with DFT. On average HSE06's were 17 and 31% too shallow, DD-PBE0's 36 and 13% too deep, and HISS's within 15%. HSE06's gap of amorphous InGaZnO₄ is 21% under measured ones, and DD-PBE0's and HISS's are 8 to 9% over.", "cell": {"atoms": "In7 Ga21 Zn42 O84", "side_Å": 12.36, "film's_density_g/cm³": 5.44}, "site": "cell 5, site 100 (GaZn3), an O that was chosen at random, apart from its cell's others", "that_O_in_the_perfect_film": {"its_metals_(and_how_many_O_each_has)": "Ga at 1.94 Å (5 O), Zn at 2.04 Å (4 O), Zn at 2.19 Å (4 O), Zn at 2.22 Å (5 O)", "Bader_charge_e": -1.29, "electron's_potential_energy_over_the_mean_at_O_eV": 0.34, "atoms_within_3.5_Å_xyz": "O 0.00 0.00 0.00; Ga 1.27 0.56 -1.35; Zn 0.24 -1.97 -0.44; Zn 1.11 -0.71 1.75; Zn -1.81 -0.26 -1.25; O 1.94 -1.32 -1.21; O 1.06 2.50 -0.72; O 2.34 0.84 1.47; O -0.97 -1.95 -1.94; Ga 1.55 2.46 1.08; O 0.49 0.61 -3.03; O -1.87 2.10 -1.43; O -2.18 -0.69 2.24; O -0.87 -3.03 0.75; Zn -1.20 1.07 2.81"}, "cell's_gap_eV": {"r²SCAN": 1.35, "HSE06": 2.53, "DD-PBE0": 3.6, "HISS": 3.42, "HSE06, relaxed": 2.58}, "calculated_static_permittivity_in_the_correction": 11.7, "charges": [{"charge": "+2", "starting_structures": "29, of which 1 went to another place or bonding", "film's_change": {"furthest_move": "O by 2.01 Å", "move_over_0.5_Å": "12 O, 1 Ga and 3 Zn", "bonds_broken": "4 Ga–O and 8 Zn–O", "bonds_made": "1 Ga–O and 5 Zn–O"}, "atoms_within_3.5_Å_xyz": "Ga 1.38 0.68 -1.65; O 0.77 2.06 -0.54; O 1.81 -1.06 -1.08; Zn 1.14 -0.51 2.04; Zn 0.51 -2.44 -0.24; O 0.14 -1.96 1.57; Zn -2.15 -0.53 -1.33; O -1.02 -2.06 -1.29; O -1.82 1.54 -1.52; O 2.28 0.90 1.54; Ga 1.56 2.53 1.07; O -2.23 -0.69 2.31; O 0.43 0.68 -3.20; Ga -0.72 3.01 -1.20; Zn -1.41 1.03 2.91", "formation_energy_eV": {"r²SCAN": 2.45, "HSE06": 2.64, "DD-PBE0": 3.52, "HISS": 3.3, "HSE06, relaxed": 2.68}, "of_which_the_images'_correction_in_r²SCAN_eV": 0.32}, {"charge": "+1", "starting_structures": "4, of which 4 gave electrons to the conduction band", "no_form": "r²SCAN found none here, and the hybrids weren't tried."}, {"charge": "0", "starting_structures": "39, of which 5 gave electrons to the conduction band", "trapped_electrons": {"of_the_highest_filled_level": "Zn with 3 O has 19% (and gains 0.51 e), Zn with 3 O has 14% (and gains 0.32 e)", "closest_of_those_metals": "Zn–Zn at 2.43 Å, against 2.68 in the perfect film"}, "film's_change": {"furthest_move": "O by 1.18 Å", "move_over_0.5_Å": "1 O and 2 Zn", "bonds_broken": "1 Ga–O and 1 Zn–O", "bonds_made": "1 Zn–O"}, "atoms_within_3.5_Å_xyz": "Zn -0.05 -1.52 -0.10; Ga 1.41 0.67 -1.58; O 0.84 2.12 -0.54; Zn 1.18 -0.86 1.90; O 1.83 -1.11 -1.08; Zn -2.14 -0.30 -1.47; O -0.95 -1.80 -1.77; O 2.35 0.78 1.54; Ga 1.52 2.38 1.16; O -1.88 1.93 -1.50; Zn -1.18 1.01 2.81; O 0.47 0.64 -3.13; O -2.20 -0.76 2.27; O -0.89 -3.08 0.83; Ga -0.61 3.20 -1.08", "trapped_electrons'_Kohn–Sham_level_eV": {"r²SCAN": 0.04, "HSE06": -0.31, "DD-PBE0": -1.11, "HISS": -0.53, "HSE06, relaxed": -0.56}, "formation_energy_eV": {"r²SCAN": 3.47, "HSE06": 3.38, "DD-PBE0": 3.49, "HISS": 3.81, "HSE06, relaxed": 3.35}}], "level_(+2/0)_from_the_conduction_edge_eV": {"r²SCAN": 0.51, "HSE06": 0.37, "DD-PBE0": -0.01, "HISS": 0.25, "HSE06, relaxed": 0.33}, "stable_charge_at_the_conduction_edge,_before_any_hop": {"r²SCAN": "+2", "HSE06": "+2", "DD-PBE0": "0", "HISS": "+2", "HSE06, relaxed": "+2"}, "those_methods_agree_on_it": false, "notes": ["At charge +2, the film doesn't go back once the defect is undone, but in r²SCAN stays 0.28 eV over where it began.", "At charge 0, in r²SCAN, the highest filled level lies over the conduction edge or within 0.3 eV of it, so in a larger cell the band may take its electrons.", "At charge 0, r²SCAN's search found a way under 0.2 eV high on which it gives electrons to the conduction band."], "note_on_the_runs": "A run of rough relaxations has up to four, with the time of all and the steps of the longest.", "run_times": ["rough r²SCAN relaxations of a search, in our DFT code, 34 runs (153 to 154 atoms): 71 to 546 s each on 8 vCPUs (AMD EPYC).", "relaxations with a learned potential, and not DFT, 2 runs (153 atoms): 6 to 8 s each on one shared H100.", "rough r²SCAN relaxations of a search, in our DFT code, 12 runs (153 to 154 atoms): 81 to 2,362 s each on 4 vCPUs (AMD EPYC, AMD EPYC 9755, Intel Xeon).", "r²SCAN relaxation and single point, in our DFT code, 4 runs (153 to 154 atoms): 234 to 300 s each on 8 vCPUs (AMD EPYC, AMD EPYC 9755).", "single points in HSE06, DD-PBE0, HISS, with the search for lower states, in our DFT code (153 atoms): 36 s on one H100.", "HSE06 relaxation and single point, in our DFT code (153 atoms): 20 s on one H100.", "single points in HSE06, DD-PBE0, HISS, with the search for lower states, in our DFT code, 2 runs (153 to 154 atoms): 35 to 50 s each on one H200.", "HSE06 relaxation and single point, in our DFT code, 2 runs (153 to 154 atoms): 19 s each on one H200.", "the molecule O₂ in each method, in our DFT code (2 atoms): 270 s on 8 vCPUs (AMD EPYC).", "r²SCAN force constants by finite differences, in our DFT code (154 atoms): 240 s on 8 vCPUs (AMD EPYC).", "r²SCAN relaxation and single point, in our DFT code (154 atoms): 11 s on one H200.", "single points in r²SCAN, HSE06, DD-PBE0, HISS, with the search for lower states, in our DFT code (154 atoms): 94 s on one H200.", "single points in HSE06, with the search for lower states, in our DFT code (154 atoms): 34 s on one H200."]}